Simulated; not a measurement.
{"formula": "GaV4S8", "space_group": "F-43m", "property": "the elastic constants, and the bulk, shear and Young's moduli", "method": {"name": "small strains, starting from the crystal as relaxed in r²SCAN+D4", "program": "our DFT code", "run_in": "r²SCAN+D4", "as_run": ["Our DFT code strained the relaxed crystal, in r²SCAN+D4."], "in_general": "The cell is strained slightly along each independent direction, its atoms are relaxed, and the elastic constants are read from the stresses, in the ground state's own method and magnetic order. The moduli are Hill's means for a dense polycrystal at 0 K. They say how a perfect crystal gives at first, and nothing of when it yields or breaks. Our DFT code, VASP or ABINIT gives the forces and stresses, and our own scripts fit the constants to them. Outside our DFT code they also relax the atoms, and they correct VASP's stress for its cutoff.", "caveats": ["The ground state's runs didn't search the filling of the open d or f shell, so a state of lower energy, perhaps with a gap, may have been missed."]}, "notes": ["Our DFT code strained the relaxed crystal, in r²SCAN+D4."], "structure": {"cell": {"a": 9.66}, "sites": [["Ga", "4a", 0, 0, 0], ["V", "16e", 0.3938, 0.3938, 0.3938], ["S", "16e", 0.1357, 0.1357, 0.1357], ["S", "16e", 0.629, 0.629, 0.629]], "relaxed_in": "r²SCAN+D4", "starting_structure": "a measured one from the Crystallography Open Database"}, "values": {"bulk_modulus_in_GPa": 85, "shear_modulus_in_GPa": 53, "Young's_modulus_in_GPa": 131}, "notes_on_the_results": {"notes": ["Elastic constants in GPa (atoms relaxed under strains of about 2%): C₁₁ = 143, C₁₂ = 56.1, C₄₄ = 59.7.", "A polycrystal, by Hill's mean: bulk modulus 85.0 GPa, shear modulus 52.5 GPa, Young's modulus 131 GPa, Poisson's ratio 0.24.", "A scan of these strained cells with the program dftd4 found no sharp step in D4."]}, "run_times": {"this_calculation": ["Our DFT code, r²SCAN+D4 relaxation in a fixed cell for the elastic constants, 3 runs (13 atoms, 10×10×10 k-mesh, spin-polarised): from 94 s (3 steps) to 9.7 min (6 steps) on 16 vCPUs, summing to 18 min.", "dftd4, D4 dispersion coefficients under strain (13 atoms): 2 s on 4 vCPUs (AMD EPYC).", "Together these used 4.7 vCPU-hours."]}}